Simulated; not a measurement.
{"formula": "LaYO2Te", "space_group": "I4mm", "property": "Seebeck coefficient against doping and temperature", "of": {"carriers": "electrons"}, "method": {"name": "Boltzmann equation at a constant relaxation time, on r²SCAN's bands with spin–orbit coupling", "program": "The DFT code and BoltzTraP2 26.3.1", "known_error": "In our only tests with gaps over 1 eV in r²SCAN, on three oxides and TiCoSb, whose gaps reach 2.2 eV, it fell short of all 14 measured coefficients, typically by a third."}, "notes": ["BoltzTraP2 interpolated the bands from 422 k-points that symmetry leaves distinct, and misses further points near the edges by about 1 meV.", "Each mass is that of one parabolic band with as many electrons and the same conductivity or Seebeck coefficient.", "While one sign of carrier conducts, the coefficient depends on how the relaxation time changes with energy, and not on its length. The second set of values has scattering in proportion to the density of states, which in doped crystals missed measurements by more, nearly always falling short, and sometimes had the wrong sign.", "Doping only moves the Fermi level in the static crystal's bands, which is crude at 10²¹ per cm³. Phonon drag and polarons are left out, and whether the crystal can be so doped or so heated isn't calculated.", "The remaining notes are on the crystal's structure and ground state.", "The gap in r²SCAN is typically 20 to 30% too narrow, by our tests."], "caution": "Some of these results are doubtful; see the notes after them.", "values": {"net_doping_per_cm3": [1e+18, 1e+19, 1e+20, 1e+21], "seebeck_coefficient_microvolt_per_K": {"300 K": [-709, -511, -311, -106], "600 K": [-754, -556, -356, -151], "900 K": [-779, -581, -382, -177]}, "seebeck_coefficient_with_scattering_by_density_of_states_microvolt_per_K": {"300 K": [-727, -529, -329, -121], "600 K": [-771, -573, -373, -164], "900 K": [-790, -592, -392, -184]}, "seebeck_coefficient_by_axis_microvolt_per_K": {"a": {"300 K": [-709, -511, -311, -106], "600 K": [-754, -556, -357, -151], "900 K": [-779, -581, -382, -178]}, "c": {"300 K": [-709, -510, -310, -97], "600 K": [-740, -542, -342, -131], "900 K": [-759, -560, -361, -154]}}, "conductivity_over_relaxation_time_1e18_per_ohm_m_s": {"300 K": [0.0082, 0.082, 0.83, 9.9], "600 K": [0.0097, 0.097, 0.98, 11], "900 K": [0.011, 0.11, 1.1, 11]}, "conductivity_over_relaxation_time_by_axis_1e18_per_ohm_m_s": {"a": {"300 K": [0.012, 0.12, 1.2, 15], "600 K": [0.014, 0.14, 1.4, 16], "900 K": [0.016, 0.16, 1.6, 17]}, "c": {"300 K": [0.00037, 0.0037, 0.038, 0.44], "600 K": [0.00041, 0.0042, 0.042, 0.43], "900 K": [0.00042, 0.0042, 0.042, 0.41]}}, "undoped_seebeck_coefficient_microvolt_per_K": {"900 K": 771}, "undoped_seebeck_coefficient_with_scattering_by_density_of_states_microvolt_per_K": {"900 K": 710}, "undoped_seebeck_coefficient_by_axis_microvolt_per_K": {"a": {"900 K": 760}, "c": {"900 K": 1055}}, "undoped_conductivity_over_relaxation_time_1e18_per_ohm_m_s": {"900 K": 0.00015}, "undoped_conductivity_over_relaxation_time_by_axis_1e18_per_ohm_m_s": {"a": {"900 K": 0.00022}, "c": {"900 K": 1.7e-05}}, "undoped_carriers_of_each_sign_per_cm3": {"900 K": 2900000000000000.0}, "fermi_level_above_the_conduction_band_bottom_eV": {"300 K": [-0.16, -0.1, -0.04, 0.06], "600 K": [-0.35, -0.23, -0.11, 0.05], "900 K": [-0.55, -0.37, -0.19, 0.03]}, "conductivity_mass_in_electron_masses": {"300 K": [3.4, 3.4, 3.4, 2.9], "600 K": [2.9, 2.9, 2.9, 2.6], "900 K": [2.7, 2.7, 2.7, 2.5]}, "seebeck_mass_in_electron_masses": {"300 K": [5.3, 5.3, 5.2, 3.8], "600 K": [3.8, 3.8, 3.7, 3.1], "900 K": [3.0, 3.0, 3.0, 2.6]}, "highest_power_factor_over_relaxation_time_1e10_W_per_m_K2_s": {"300 K": 13, "600 K": 25, "900 K": 35}, "doping_at_that_power_factor_per_cm3": {"300 K": 5e+20, "600 K": 8e+20, "900 K": 1e+21}, "seebeck_coefficient_at_that_power_factor_microvolt_per_K": {"300 K": -164, "600 K": -169, "900 K": -177}, "gap_of_these_bands_eV": 1.94}, "structure": {"cell": {"a": 4.024, "c": 12.85}, "sites": [["La", "2a", 0, 0, 0], ["Y", "2a", 0, 0, 0.3224], ["O", "4b", 0, 0.5, 0.4023], ["Te", "2a", 0, 0, 0.6629]], "relaxed_in": "r²SCAN", "starting_structure": "a calculated one from the Alexandria database"}, "ground_state": {"method": "r²SCAN", "program": "dft", "energy_above_hull_meV_per_atom": 21, "magnetic_order": "none"}, "notes_on_the_results": {"notes": ["The bands have a gap of 1.94 eV, against a gap of 2.02 eV without spin–orbit coupling. r²SCAN puts empty f bands too low and filled ones too high, so these results would be unreliable if the narrow f bands of La lay near a band edge, which this calculation doesn't tell.", "Within 0.3 eV of their bottom, the conduction bands have minima at the zone-boundary point k = (0.5, 0.5, 0.5) (one valley). Here k is in the reciprocal axes of the conventional cell. Valleys with a barrier of under 15 meV between them count as one.", "The undoped values hang on the gap, and the coefficient above all on the assumption that electrons and holes have the same relaxation time. At 900 K they hold only for a perfect crystal, since a real one's defects can outnumber so few carriers. At 900 K the coefficient can be tens of μV/K off, since the sums count no state over 18 kT from the Fermi level. At 300 and 600 K the gap is too wide for the sums to give them.", "The values without an axis are for grains of all orientations side by side. It can conduct under 5% as well along c as it does at best, so the coefficient there is of little use.", "The highest power factor is sought among the dopings of 10¹⁷ to 10²¹ per cm³ that give the coefficient the carriers' own sign, and leave the Fermi level within 0.5 eV of the gap. At 900 K it is still rising at one of those limits."]}, "run_times": {"this_property": ["r²SCAN+SOC single point with band energies (5 atoms, 100 k-points, bands at 48 k-points): 36 s on 4 vCPUs (Intel Xeon).", "r²SCAN+SOC single point with band energies, 2 runs (5 atoms, 100 k-points): 12 s (bands at 239 k-points) and 16 s (bands at 175 k-points) on 16 vCPUs.", "BoltzTraP2, band interpolation and Boltzmann transport (5 atoms, 8 bands, 422 irreducible k-points): 5 s on 4 vCPUs (AMD EPYC).", "BoltzTraP2, band interpolation and search for valleys (5 atoms, 8 bands, 422 irreducible k-points): 4 s on 4 vCPUs (AMD EPYC).", "Together these used 10 vCPU-minutes."]}}